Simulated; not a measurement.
{"formula": "Ba2Co(PO4)2", "space_group": "P2_1/c", "property": "orbital make-up of the electronic states", "method": {"name": "r²SCAN+U (U = 2.3 eV on Co), with Löwdin's projections of the states", "program": "our DFT code", "known_error": "In our tests on eleven compounds of Cr to Ni, VASP's U, which acts on other orbitals than our DFT code's, gave the d states 1 to 9 points more of the valence edge, in one made the lowest empty state another band's, and moved the d states' centre up by up to 0.4 eV and the anion's p down by up to 0.6 in the five where those were compared, while another choice of orbitals often changes a share by 10 to 60% of itself."}, "notes": ["Our DFT code projects the states on free atoms' orbitals, made orthogonal by Löwdin's method, and our own script averages over energy, so counts and shares are approximate.", "A shell's centre is the mean energy of the middle 80% of its filled states, over all its element's atoms, and its marks are the means around their 10% and 90% points. Its count includes its share of the bonds, so a formally empty shell has one too.", "What a shell has below the lowest energy that is counted, as in the 2s bands of N, O and F, is left out, so its count can be short.", "Energies are from the valence-band top, and states are counted down to −12 eV, or −17 for Ba 5p. A shell may have gaps between its marks, so its centre is a mean and needn't be a level. Weight in a distant band can pull a mark far out, and the centre too.", "The U lowers the filled states of the shell that it acts on and raises the empty ones, so these figures depend on its size.", "The shares of the highest filled and the lowest empty state are means over any states that are degenerate with them. Those within 0.3 eV can differ, since a flatter band nearby can outweigh that state.", "The rest of the states lies in shells that aren't named, such as most elements' outer s, or in no orbital, as between the atoms. Most metals' empty p shells aren't projected on, so their neighbours' counts and shares take in part of that weight.", "The empty d shell of Ba is projected on for the shares, and not for the counts.", "The d shell of Ba is wide enough to take in part of the neighbours' states, so its weight in the filled states can be too high.", "These states are calculated without spin–orbit coupling, which would split Ba 5p.", "The remaining notes are on the crystal's structure and ground state.", "In our tests on oxides, the gap in r²SCAN with a U missed measured ones by 0.5 eV on average, and was about as often too wide as too narrow.", "r²SCAN+U can choose the wrong magnetic order, or give one to a crystal that really has none."], "caution": "The crystal's structure or ground state is in some doubt; see the notes after the results.", "values": {"filled_shells": {"Ba 5p": {"electrons_per_atom": 5.9, "centre_eV": -10.83, "lower_mark_eV": -11.0, "upper_mark_eV": -9.5}, "Co 3d": {"electrons_per_atom": 7.2, "centre_eV": -2.25, "lower_mark_eV": -5.0, "upper_mark_eV": -0.1}, "P 3p": {"electrons_per_atom": 1.1, "centre_eV": -5.23, "lower_mark_eV": -6.1, "upper_mark_eV": -3.0}, "O 2p": {"electrons_per_atom": 5.2, "centre_eV": -3.01, "lower_mark_eV": -6.4, "upper_mark_eV": -0.8}}, "shares_within_0.3_eV_of_the_valence_band_top_percent": {"Co 3d": 66, "O 2p": 31, "Ba 5d": 1, "the rest": 1}, "shares_within_0.3_eV_of_the_conduction_band_bottom_percent": {"Co 3d": 91, "O 2p": 4, "Ba 5d": 2, "the rest": 2}, "shares_of_the_highest_filled_state_percent": {"Co 3d": 62, "O 2p": 36, "Ba 5d": 1, "the rest": 1}, "shares_of_the_lowest_empty_state_percent": {"Co 3d": 91, "O 2p": 3, "Ba 5d": 3, "the rest": 2}}, "structure": {"cell": {"a": 5.304, "b": 8.902, "c": 16.972, "beta": 107.28}, "sites": [["Ba", "4e", 0.0254, 0.1559, 0.2697], ["Ba", "4e", 0.1877, 0.7024, 0.9808], ["Co", "4e", 0.4062, 0.0139, 0.1354], ["P", "4e", 0.1861, 0.0918, 0.9229], ["P", "4e", 0.4187, 0.1106, 0.666], ["O", "4e", 0.1028, 0.6373, 0.6242], ["O", "4e", 0.2229, 0.0963, 0.0151], ["O", "4e", 0.2405, 0.5643, 0.391], ["O", "4e", 0.2452, 0.0307, 0.5879], ["O", "4e", 0.2896, 0.6133, 0.8332], ["O", "4e", 0.3122, 0.2275, 0.1688], ["O", "4e", 0.375, 0.202, 0.8987], ["O", "4e", 0.3913, 0.0266, 0.743]], "relaxed_in": "r²SCAN+U (U = 2.3 eV on Co)", "starting_structure": "a measured one from the Crystallography Open Database"}, "ground_state": {"method": "r²SCAN+U", "program": "our DFT code", "energy_above_hull_meV_per_atom": 11, "magnetic_order": "antiferromagnetic"}, "notes_on_the_results": {"notes": ["The highest energy at which Ba 5p holds most of the states is −10.59 eV, and the next band begins 2.30 eV above that.", "The remaining notes are on the crystal's structure and ground state.", "The electrons with a U may settle in several states, and this is the lowest that a search found in this cell."]}, "run_times": {"this_property": ["Our DFT code, r²SCAN+U single point with density of states, 2 runs (104 atoms, 3×3×3 k-mesh, 168-point k-mesh for the density of states, spin-polarised): 20 to 25 min each on 16 vCPUs (AMD EPYC).", "Of these, the runs added for the analysis of the shells (methods run: r²SCAN+U) used 5.3 vCPU-hours.", "Of these, the runs added for the analysis of the band edges (methods run: r²SCAN+U) used 6.6 vCPU-hours.", "A calculation may also rest on runs that weren't added for it."]}}